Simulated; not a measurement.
{"formula": "Rb2Pu3S6", "space_group": "C2/m", "property": "relaxed structure and formation energy", "method": {"name": "r²SCAN+rVV10", "program": "dft", "known_error": "On compounds of Pa to Cm in our tests, with or without rVV10, it missed over 50 measured formation enthalpies by 0.07 to 0.08 eV per atom and 147 volumes by 2.2% on average."}, "notes": ["A learned potential took the relaxation's first steps, and DFT finished it. No distortion of lower symmetry was looked for, except any that an order of spins or orbitals brings, so the crystal may be unstable against one.", "The values with spin–orbit coupling rest on a further run, with no atom moved and the spins started along c. All the others leave it out. With Pa to Cm we haven't tested the coupling's effect on the formation energy against measurement, and it can differ much between functionals and between programs.", "The hull is built from a list of measured and predicted phases of these elements, in the same method. Most of those were relaxed by a learned potential and then loosely by DFT, which in a few left the potential's cell as it was.", "In our tests the cohesive energies of Th to Cm missed by up to 1 eV per atom.", "The density takes Pu's mass number as 244.", "A label such as Pu1 counts that element's sites, in the structure's order.", "The formation energy is relative to bcc Rb, distorted δ-Pu (not its usual form, antiferromagnetic in r²SCAN+rVV10, unlike the real metal) and orthorhombic S₈.", "Our list of phases has no other structure of this formula, so none was compared.", "A partly filled 5f shell has several states in r²SCAN, and a calculation can end in one that is up to 0.1 eV per atom above the lowest, with another gap and another ranking of the magnetic orders.", "The moments on plutonium are the spins alone, without the orbital moment, which opposes the spin and is usually as large or larger. The real moments on plutonium, and their order, may be quite different, or they may vanish. With five 5f electrons plutonium's real moment is about 1 μB at most, and with six it is zero, so a larger spin here doesn't mean a larger real moment.", "Plutonium has no stable isotope, so this crystal is radioactive.", "r²SCAN+rVV10 can choose the wrong magnetic order, or give one to a crystal that really has none."], "caution": "Some of these results are doubtful; see the notes after them.", "structure": {"cell": {"a": 7.09, "b": 12.232, "c": 8.015, "beta": 106.85}, "sites": [["Rb", "4g", 0, 0.1661, 0], ["Pu", "2c", 0, 0, 0.5], ["Pu", "4h", 0, 0.3343, 0.5], ["S", "4i", 0.2719, 0, 0.3129], ["S", "8j", 0.2291, 0.1697, 0.6876]], "relaxed_in": "r²SCAN+rVV10", "before_relaxation": {"source": "a calculated one from the Alexandria database", "space_group": "C2/m", "cell": {"a": 7.04, "b": 12.192, "c": 8.14, "beta": 106.74}, "sites": [["Rb", "4g", 0, 0.1668, 0], ["Pu", "2c", 0, 0, 0.5], ["Pu", "4h", 0, 0.334, 0.5], ["S", "4i", 0.2706, 0, 0.3175], ["S", "8j", 0.2264, 0.1677, 0.6823]]}}, "values": {"formation_energy_eV_per_atom": -1.918, "energy_above_hull_meV_per_atom": 9, "cohesive_energy_eV_per_atom": 4.76, "band_gap_eV": 0.07, "gap_is_direct": true, "least_direct_gap_eV": 0.07, "density_g_per_cm3": 5.47, "volume_Å3_per_atom": 30.24, "magnetic_order": "ferromagnetic", "kind_of_order_is_decided_in_this_method": false, "net_moment_μB_per_formula_unit": 14.0, "formation_energy_with_spin_orbit_eV_per_atom": -1.913, "band_gap_with_spin_orbit_eV": 0.0, "dimensions_of_bonding": 3, "is_polar": false, "nearest_neighbours_Å": {"Pu–S": 2.74, "Rb–S": 3.35}, "neighbours": {"Rb": "6 S (2 at 3.35, 2 at 3.36 and 2 at 3.37 Å)", "Pu1": "6 S (2 at 2.76 and 4 at 2.79 Å) [PuS₆ octahedron, angles 84 to 96°]", "Pu2": "6 S (2 at 2.74, 2 at 2.75 and 2 at 2.76 Å) [PuS₆ octahedron, angles 84 to 96°]", "S1": "3 Pu (2 at 2.75 and 1 at 2.76 Å) and 2 Rb at 3.37 Å", "S2": "3 Pu (1 at 2.74, 1 at 2.76 and 1 at 2.79 Å) and 2 Rb at 3.35 and 3.36 Å"}, "lowest_mixture_of_other_formulas": [{"formula": "RbPuS2", "space_group": "R-3m", "share_of_atoms": 0.654, "formation_energy_eV_per_atom": -1.953, "structure_is_by_analogy": true}, {"formula": "Pu2S3", "space_group": "Pnma", "share_of_atoms": 0.182, "formation_energy_eV_per_atom": -2.157, "structure_is_by_analogy": true}, {"formula": "RbPu2S6", "space_group": "Immm", "share_of_atoms": 0.164, "formation_energy_eV_per_atom": -1.566, "structure_is_by_analogy": true}], "energy_above_that_mixture_meV_per_atom": 9}, "notes_on_the_results": {"notes": ["Through its 6 S, each Pu shares edges with 6 Pu. That count leaves out Rb.", "The relaxed crystal is itself among the listed phases, one from Alexandria.", "The magnetic order is undecided, since the lowest states are too close to rank with confidence.", "The band gap is direct, at the zone-boundary point k = (0.5, 0.5, 0). Both edges of the gap belong to the majority spin. The valence bands are as high at a point near k = (0.12, 0.73, 0.36), to within 0.01 eV. r²SCAN puts the filled 5f levels of plutonium too high and the empty ones too low, so the real gap may be much wider than r²SCAN's. Here k is in the reciprocal axes of the conventional cell.", "With spin–orbit coupling any gap is at most 0.01 eV."]}, "run_times": {"relaxation_and_ground_state": ["The learned potential PET-OMat, first guess at the structure, which DFT may not use (11 atoms): 12 s on 4 vCPUs (Intel Xeon).", "r²SCAN+rVV10 single point (11 atoms, 30 k-points, spin-polarised): 2.8 min on 4 vCPUs (Intel Xeon).", "r²SCAN+rVV10 single point, 22 runs (spin-polarised): from 72 s (22 atoms, 80 k-points, light settings) to 12 min (22 atoms, 90 k-points, light settings) on 16 vCPUs, summing to 83 min.", "r²SCAN+rVV10 single point, 2 runs (spin-polarised): 7.0 min (22 atoms, 144 k-points) and 41 min (44 atoms, 48 k-points, light settings) on 32 vCPUs (AMD EPYC).", "r²SCAN+rVV10 relaxation, 6 runs (spin-polarised): from 6.0 min (11 atoms, 63 k-points, 6 steps) to 16 min (22 atoms, 144 k-points, 2 steps) on 16 vCPUs (Intel Xeon), summing to 63 min.", "r²SCAN+rVV10 relaxation, with its SCF unconverged (11 atoms, 108 k-points, spin-polarised): 2.0 min on 16 vCPUs (Intel Xeon).", "r²SCAN+rVV10 single point, stopped by an error (44 atoms, 48 k-points, spin-polarised, light settings): 11 min on 16 vCPUs (Intel Xeon).", "r²SCAN+rVV10 single point with band energies, 4 runs (11 atoms, spin-polarised): from 55 s (36 k-points, bands at 15 k-points) to 4.2 min (288 k-points, bands at 138 k-points) on 16 vCPUs, summing to 12 min.", "r²SCAN+rVV10+SOC single point with band energies (11 atoms, 36 k-points, bands at 15 k-points): 4.9 min on 16 vCPUs (Intel Xeon).", "Together these used 73 vCPU-hours."]}}